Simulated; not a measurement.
{"formula": "Ba2PbTeO6", "space_group": "C2/m", "property": "relaxed structure and formation energy", "method": {"name": "r²SCAN", "program": "dft", "known_error": "On oxides and halides in our tests, it missed measured formation enthalpies by 0.07 eV per atom and volumes by 1% on average. Its competing phases and elements may have used any of our builds. Put on one zero, their energies agreed within 0.13 meV per atom in nine of ten, but about one magnetic run in fifty ended in another state."}, "notes": ["A learned potential took the relaxation's first steps, and DFT finished it. No distortion of lower symmetry was looked for, except any that an order of spins or orbitals brings, so the crystal may be unstable against one.", "The values with spin–orbit coupling rest on a further run, with no atom moved. All the others leave it out. In our tests on four compounds of Pb, formation energies lay 0.12 eV per atom below measured enthalpies on average without the coupling, and 0.03 below with it.", "The hull is built from a list of measured and predicted phases of these elements, in the same method. Most of those were relaxed by a learned potential and then loosely by DFT, which in a few left the potential's cell as it was.", "Without spin–orbit coupling, which lowers free atoms of Tl, Pb, Bi and Po, the cohesive energy is too high.", "A label such as O1 counts that element's sites, in the structure's order.", "The formation energy is relative to bcc Ba, fcc Pb, trigonal Te and O₂ molecules.", "The gap in r²SCAN is typically 20 to 30% too narrow, by our tests.", "With spin–orbit coupling a gap in r²SCAN is usually too narrow, so it needn't be nearer the real one than the gap without."], "values": {"formation_energy_eV_per_atom": -2.107, "energy_above_hull_meV_per_atom": 0, "cohesive_energy_eV_per_atom": 4.73, "band_gap_eV": 2.38, "gap_is_direct": false, "least_direct_gap_eV": 3.25, "density_g_per_cm3": 7.21, "volume_Å3_per_atom": 16.24, "magnetic_order": "none", "formation_energy_with_spin_orbit_eV_per_atom": -2.067, "band_gap_with_spin_orbit_eV": 2.23, "least_direct_gap_with_spin_orbit_eV": 3.1, "dimensions_of_bonding": 3, "is_polar": false, "nearest_neighbours_Å": {"Te–O": 1.94, "Pb–O": 2.45, "Ba–O": 2.71}, "neighbours": {"Ba": "11 O at 2.71 to 3.41 Å [1 more O at 3.51 Å]", "Pb": "6 O (4 at 2.45 and 2 at 2.46 Å) [PbO₆ octahedron, angles 86 to 94°]", "Te": "6 O at 1.94 Å [TeO₆ octahedron]", "O1": "1 Te at 1.94 Å, 1 Pb at 2.46 Å and 3 Ba (1 at 2.71 and 2 at 3.08 Å)", "O2": "1 Te at 1.94 Å, 1 Pb at 2.45 Å (Te–O–Pb 162°) and 4 Ba (2 at 2.79 to 2.85 and 2 at 3.27 to 3.41 Å)"}, "shortest_distances_of_other_pairs_Å": {"Ba–Te": 3.71, "Ba–Pb": 3.74}, "lowest_mixture_of_other_formulas": [{"formula": "Ba3TeO6", "space_group": "P-1", "share_of_atoms": 0.533, "formation_energy_eV_per_atom": -2.497, "structure_is_by_analogy": true}, {"formula": "Pb5TeO8", "space_group": "P2_1/c", "share_of_atoms": 0.28, "formation_energy_eV_per_atom": -1.269, "structure_is_from": "the Materials Project"}, {"formula": "Ba3Te2O9", "space_group": "P6_3/mmc", "share_of_atoms": 0.187, "formation_energy_eV_per_atom": -2.157, "structure_is_from": "the Materials Project"}], "energy_above_that_mixture_meV_per_atom": -17}, "structure": {"cell": {"a": 10.538, "b": 6.073, "c": 6.198, "beta": 125.02}, "sites": [["Ba", "4i", 0.2474, 0, 0.7419], ["Pb", "2a", 0, 0, 0], ["Te", "2d", 0, 0.5, 0.5], ["O", "4i", 0.2816, 0, 0.2103], ["O", "8j", 0.0398, 0.2745, 0.3235]], "relaxed_in": "r²SCAN", "before_relaxation": {"source": "a calculated one, made by putting other elements into a structure from the Materials Project or the Crystallography Open Database and relaxing it with the learned potential PET-OMat", "space_group": "C2/m", "cell": {"a": 10.655, "b": 6.16, "c": 6.249, "beta": 124.85}, "sites": [["Ba", "4i", 0.2473, 0, 0.7403], ["Pb", "2a", 0, 0, 0], ["Te", "2d", 0, 0.5, 0.5], ["O", "4i", 0.2813, 0, 0.2093], ["O", "8j", 0.0405, 0.2745, 0.3228]]}}, "notes_on_the_results": {"notes": ["Through its 11 O, Ba shares faces with 4 Ba, 3 Pb and 3 Te, edges with 2 Ba, 1 Pb and 1 Te, and corners with 10 Ba. Through its 6 O, Pb shares faces with 6 Ba, edges with 2 Ba, and corners with 6 Te. Through its 6 O, Te shares faces with 6 Ba, edges with 2 Ba, and corners with 6 Pb.", "An estimate puts this formula's other structure higher. It rests on a stored DFT result in the DFT code's r²SCAN+rVV10, shifted by a fit to the scale of the DFT code's r²SCAN. Only the shift depends on a structure that a learned potential relaxed. The nearest is in space group Fm-3m, and is estimated to lie about 15 meV per atom higher.", "The relaxed crystal is itself among the listed phases, one built by analogy with a form of Ba₂PbBiO₆.", "No moments survive from a start with parallel spins.", "The band gap is indirect, from the zone-boundary point k = (0.5, 0.5, −0.5) to the zone-boundary point k = (0, 0, 0.5). The least direct gap lies at a point near k = (0.17, 0, −0.52). Here k is in the reciprocal axes of the conventional cell."]}, "run_times": {"relaxation_and_ground_state": ["The learned potential PET-MAD, first guess at the structure, which DFT may not use (10 atoms): 10 s on 4 vCPUs (AMD EPYC).", "r²SCAN single point, 2 runs (10 atoms): 12 s (60 k-points, spin-polarised) and 20 s (6×6×6 k-mesh) on 4 vCPUs (Intel Xeon).", "r²SCAN relaxation (10 atoms, 60 k-points, 5 steps): 17 s on 4 vCPUs (Intel Xeon Platinum 8488C).", "r²SCAN single point with band energies (10 atoms, 60 k-points, bands at 134 k-points): 12 s on 16 vCPUs (Intel Xeon).", "r²SCAN single point with band energies, 2 runs (10 atoms, 60 k-points): 16 s (bands at 71 k-points) and 18 s (bands at 80 k-points) on 4 vCPUs (Intel Xeon).", "r²SCAN single point (10 atoms, 48 k-points): 7 s on 4 vCPUs (Intel Xeon).", "r²SCAN+SOC single point with band energies, 2 runs (10 atoms, 48 k-points): 8 s (with a search for the band edges over many further k-points) and 11 s (bands at 10 k-points) on 16 vCPUs.", "Together these used 15 vCPU-minutes."]}}